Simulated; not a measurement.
{"formula": "Y0.733Sr0.267Si", "space_group": "Cmcm", "property": "random alloy", "of": {"alloy": "Y1-xSrxSi", "x": 0.267}, "method": {"name": "r²SCAN on a special quasirandom cell of 60 atoms, at 0 K and without the entropy of mixing", "program": "The DFT code, and icet 4.0 for the arrangement", "known_error": "We have no test on such alloys, and in our tests on eight alloys of two metals, the mixing energy missed the measured or fitted one by 17 meV per atom on average, and by 48 in Cu–Au."}, "notes": ["Neither end member was found to have moments, and the cell was calculated without spin.", "Our list of phases has no other structure of this formula, so none was compared."], "structure": {"cell": {"a": 4.411, "b": 10.763, "c": 3.885}, "sites": [[{"Y": 0.733, "Sr": 0.267}, "4c", 0, 0.1404, 0.25], ["Si", "4c", 0, 0.4273, 0.25]], "relaxed_in": "r²SCAN", "starting_structure": "one between the relaxed YSi and SrSi, both begun in the structure of YSi, which is a calculated one from the Materials Project"}, "values": {"mixing_energy_meV_per_atom": 63.6, "interaction_parameter_eV_per_shared_site": 0.65, "formation_energy_eV_per_atom": -0.743, "density_g_per_cm3": 4.2, "volume_Å3_per_atom": 23.06, "volume_above_vegards_law_percent": -0.7}, "ground_state": {"method": "r²SCAN", "program": "dft", "energy_above_hull_meV_per_atom": 64}, "notes_on_the_results": {"notes": ["The mixing energy takes the end members on the cell's own k-points, and would be 63.7 meV per atom with them on their usual meshes. In our tests on small cells of metals, the k-points left errors of up to 4 meV per atom in the mixing energy.", "The structure is the supercell's average, in YSi's symmetry, and the atoms lie up to 0.21 Å from its sites. A learned potential took the relaxation's first steps, and DFT finished it.", "The formation energy is relative to hcp Y (ferromagnetic in r²SCAN, unlike the real metal; the moments lower it by about 40 meV per atom), fcc Sr (ferromagnetic in r²SCAN, unlike the real metal; the moments lower it by about 8 meV per atom) and diamond Si."]}, "run_times": {"this_property": ["r²SCAN single point, 14 runs: from 2 s (4 atoms, 120 k-points, spin-polarised) to 20 s (8 atoms, 210 k-points, spin-polarised, light settings) on 4 vCPUs, summing to 1.7 min.", "r²SCAN single point, 5 runs: from 5 s (8 atoms, 256 k-points, spin-polarised, light settings) to 2.0 min (60 atoms, 80 k-points) on 16 vCPUs (AMD EPYC), summing to 2.6 min.", "r²SCAN relaxation, 4 runs (4 atoms): from 7 s (448 k-points, 5 steps) to 9 s (336 k-points, 4 steps) on 4 vCPUs, summing to 32 s.", "r²SCAN relaxation, 3 runs: from 12 s (4 atoms, 2,496 k-points, 5 steps) to 3.1 min (60 atoms, 36 k-points, 4 steps) on 16 vCPUs, summing to 3.5 min.", "r²SCAN single point with band energies, 4 runs (4 atoms): from 8 s (480 k-points, bands at 401 k-points) to 18 s (384 k-points, bands at 316 k-points) on 4 vCPUs (AMD EPYC), summing to 44 s.", "r²SCAN single point with band energies (4 atoms, 384 k-points, bands at 1,074 k-points): 10 s on 16 vCPUs (AMD EPYC).", "The learned potential PET-MAD, first guess at the structure, which DFT may not use (4 atoms): 10 s on 4 vCPUs (AMD EPYC).", "The learned potential PET-MAD, relaxations of the shaken end members, with the choice of their supercell (60 atoms): 22 s on 4 vCPUs (Intel Xeon).", "icet and the learned potential PET-MAD, search for a special quasirandom structure, and its relaxation to start DFT from (60 atoms): 31 s on 4 vCPUs (Intel Xeon).", "Together these used 2.0 vCPU-hours.", "Its runs, timed or not, include those on its pure end members."]}}